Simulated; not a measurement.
{"formula": "CuF2", "space_group": "P2_1/c", "property": "relaxed structure and ground state", "method": {"name": "LDA", "program": "dft", "in_general": "The crystal is relaxed with density functional theory in a plane-wave PAW code, using LDA, the local density approximation, with spin. DFT starts from a learned potential's guess (PET-MAD or PET-OMat) where that lies near the starting structure, and from the starting structure too where the guess goes far. A few collinear magnetic orders are tried wherever a moment survives, and the relaxation keeps the starting symmetry unless such an order lowers it. All this is at 0 K, for perfectly ordered crystals, without zero-point energy, spin–orbit coupling, a Hubbard U or long-range dispersion forces.", "caveats": ["Its PAW files were made for PBE, and in tests two programs' LDA formation energies typically differed by 0.01 eV per atom, and by 0.02 in oxides."]}, "structure": {"cell": {"a": 3.199, "b": 4.501, "c": 5.237, "beta": 120.76}, "sites": [["Cu", "2a", 0, 0, 0], ["F", "4e", 0.252, 0.2021, 0.7915]], "relaxed_in": "LDA", "starting_structure": "a measured one from the Crystallography Open Database", "before_relaxation": {"space_group": "P2_1/c", "cell": {"a": 3.309, "b": 4.569, "c": 5.362, "beta": 121.11}, "sites": [["Cu", "2a", 0, 0, 0], ["F", "4e", 0.2558, 0.2032, 0.7951]]}}, "values": {"volume_Å3_per_atom": 10.8, "density_g_per_cm3": 5.2, "formation_energy_eV_per_atom": -1.643, "band_gap_eV": 0.17, "least_direct_gap_eV": 0.48, "magnetic_order": "antiferromagnetic", "net_spin_moment_μB_per_formula_unit": 0.0, "largest_atomic_spin_moment_μB": 0.53}, "measured": ["Measured at an unlisted temperature: a = 3.309 Å, b = 4.569 Å, c = 5.362 Å and β = 121.11° (Fischer et al., Journal of Physics and Chemistry of Solids 35, 1683, 1974; COD 1533167). The relaxed volume is 6.6% smaller. In the measured cell, the relaxed fractional coordinates put every atom within 0.02 Å of its measured place."], "notes_on_the_results": {"notes": ["Relaxed CuF₂: space group P2_1/c, 6 atoms in the primitive cell, 10.80 Å³ per atom, 5.20 g/cm³", "Neighbours: Cu has 6 F (2 at 1.88, 2 at 1.89 and 2 at 2.25 Å) [CuF₆ octahedron, uneven bonds, angles 79 to 101°]. F has 3 Cu (1 at 1.88, 1 at 1.89 and 1 at 2.25 Å, the nearest two 133° apart). The shortest Cu–Cu distance is 3.20 Å.", "Formation energy: −1.643 eV per atom, from fcc Cu (space group Fm-3m) and F₂ molecules.", "Magnetism: antiferromagnetic, with no net moment. Spins are opposed in all of the Cu–Cu pairs at 3.20 Å and in all at 3.45 Å. The spins form alternating (1 0 −2) layers, 2.5 Å apart. The moments within atomic spheres, whose radii are about 0.4 of each atom's shortest bond and so grow with it, are Cu ±0.53 μB.", "This is the lowest state found from 22 collinear starts. On one structure close to the final one, rougher runs with fewer k-points give the states these energies in meV per Cu, by the share of Cu–Cu pairs that are opposed: this order (all at 3.20 Å and all at 3.45 Å), −43; none at 3.20 Å and all at 3.45 Å, −27; none at 3.20 Å and half at 3.45 Å, −13.6; all at 3.20 Å and half at 3.45 Å, −6.7; parallel, 0. With each relaxed and with the full k-points, this state lies 3.2 meV per Cu below parallel spins. This state was relaxed from the starting structure, and keeps the unequal bonds that the first relaxation evened out. A crystal that is written with even bonds isn't searched for it. The list leaves out further states, from +5.9 up.", "Band gap (LDA): 0.17 eV, indirect. The least direct gap is 0.48 eV. That is in the zone of the magnetic cell, which is twice as large as the crystal's primitive cell and folds its bands."]}, "run_times": {"this_calculation": ["LDA single point, 31 runs: from 5 s (6 atoms, 280 k-points, light settings) to 12 s (12 atoms, 160 k-points, spin-polarised, light settings) on 4 vCPUs (AMD EPYC), summing to 3.8 min.", "LDA single point, 4 runs (spin-polarised): from 9 s (24 atoms, 90 k-points, light settings) to 17 s (24 atoms, 80 k-points, light settings) on 16 vCPUs (AMD EPYC), summing to 54 s.", "LDA relaxation, 9 runs (spin-polarised): from 5 s (12 atoms, 150 k-points, 7 steps) to 1.7 min (24 atoms, 144 k-points, 5 steps) on 16 vCPUs, summing to 5.0 min.", "LDA relaxation (6 atoms, 588 k-points, 9 steps): 13 s on 4 vCPUs (AMD EPYC).", "LDA single point with band energies, 2 runs (12 atoms, 294 k-points, spin-polarised): 11 s (bands at 45 k-points) and 14 s (bands at 273 k-points) on 16 vCPUs (AMD EPYC).", "LDA single point with band energies, 2 runs (12 atoms, 294 k-points, bands at 10 k-points, spin-polarised): 15 to 18 s each on 4 vCPUs (AMD EPYC).", "Together these used 2.0 vCPU-hours."]}}